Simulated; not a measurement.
{"material": "amorphous Zn₀.₈Ba₀.₂O₁ on 4H-SiC", "family": "amorphous insulators on GaN and silicon carbide", "design": {"channel": "4H-SiC", "host": "Zn", "guest": "Ba", "share": 0.2, "nitrogen": 0}, "what": "one periodic stack of amorphous Zn₀.₈Ba₀.₂O₁ and 4H-SiC(0001), with two interfaces", "formula": "Ba12Zn48C120H24O72Si120", "method": "Quenched from the melt with the learned potential PET-MAD, and partly relaxed in r²SCAN with the channel's inner planes held. The barriers use this stack's line-up, HSE06 edges for the channel, and dielectric-dependent PBE0 edges for the vibrating glass. The channel is two mirrored halves, whose backs are capped with hydrogen and face each other across a gap.", "check_against_measurements": {"summary": "Barriers for holes were compared with 18 photoemission values from three groups, mostly of simple oxides on GaN. A change of insulator within one group's values was 0.63 eV off, against 1.03 eV for predicting no change, but among the metal oxides alone it was hardly better than predicting no change. Barriers for electrons failed the same check (1.6 eV off, no better than no change), and oxynitrides, the interface's own dipole and the other properties are unchecked.", "properties": {"barrier for holes": {"bar": "missed, with an error in a change of 0.63 eV, where 0.5 was allowed and predicting no change gives 1.03", "least_change_taken_as_resolved": "0.65 eV"}}, "failed": {"barrier for electrons": "an error in a change of 1.63 eV, against a bar of 0.50 and 1.60 for predicting no change"}}, "known_limit": "Against 12 measured cases on GaN and SiC, ten of this method's conduction edges were within about 0.8 eV, as often high as low. MgO's was about 3 eV too low, and that of an oxide of Al and Ti 1.5 eV too high. So a change in the barrier for electrons between insulators was no better than predicting none.", "caveats": ["By our own rule, a cell is partly crystallised if its cations' strongest Bragg peak is over half a perfect crystal's. Glassy ones have 0.15 to 0.4 of it, and some lie between.", "The hybrid's gaps of these glasses can miss those of real films by about 2 eV either way. Silica's is 9.9 eV against a measured 8.9 (Afanas'ev and Stesmans, 2000), and MgO's barriers on GaN are 2.3 eV for holes and 0.1 for electrons, against a measured 1.2 and 2.8 (Supardan and colleagues, 2019)."], "quench_ps": 15.0, "partly_crystallised": false, "strongest_bragg_peak_of_the_cations": 0.351, "barriers_ev": {"electrons": -1.822, "holes": 2.267}, "r2scan_gap_at_one_k_point_ev": 1.039, "largest_force_left_ev_angstrom": 0.594, "structure_from_learned_potential": {"lattice_angstrom": [[9.228, 5.328, 0.0], [-9.228, 5.328, 0.0], [0.0, 0.0, 48.837]], "sites_fractional": [["Si", 0.0004, 0.5021, 0.5602], ["Si", 0.1652, 0.8359, 0.5608], ["Si", 0.0004, 0.0033, 0.5601], ["Si", 0.1627, 0.3316, 0.5613], ["Si", 0.3349, 0.6692, 0.5617], ["Si", 0.3334, 0.1673, 0.5613], ["Si", 0.499, 0.4979, 0.5635], ["Si", 0.6698, 0.8337, 0.5619], ["Si", 0.4975, 0.9985, 0.5631], ["Si", 0.6645, 0.3342, 0.5618], ["Si", 0.8315, 0.6667, 0.5617], ["Si", 0.8287, 0.168, 0.5606], ["C", 0.1678, 0.6693, 0.5483], ["C", 0.3329, 0.0004, 0.5484], ["C", 0.167, 0.1684, 0.548], ["C", 0.3324, 0.4994, 0.5497], ["C", 0.502, 0.8345, 0.5491], ["C", 0.4992, 0.3344, 0.5486], ["C", 0.6645, 0.6642, 0.549], ["C", 0.8333, 0.0024, 0.5482], ["C", 0.6622, 0.1663, 0.5487], ["C", 0.8326, 0.5012, 0.5484], ["C", 0.9974, 0.8339, 0.5484], ["C", 0.9986, 0.3338, 0.548], ["Si", 0.1672, 0.6673, 0.5097], ["Si", 0.3337, 0.0002, 0.5099], ["Si", 0.1668, 0.1672, 0.5095], ["Si", 0.3335, 0.4999, 0.5103], ["Si", 0.5004, 0.8337, 0.5102], ["Si", 0.5, 0.3337, 0.51], ["Si", 0.6658, 0.6656, 0.5101], ["Si", 0.8331, 0.0003, 0.5096], ["Si", 0.6652, 0.1663, 0.51], ["Si", 0.8328, 0.5002, 0.5098], ["Si", 0.9993, 0.8332, 0.5096], ["Si", 0.9999, 0.3333, 0.5095], ["C", 0.1667, 0.5, 0.4968], ["C", 0.3333, 0.8333, 0.4968], ["C", 0.1667, 1.0, 0.4968], ["C", 0.3333, 0.3333, 0.4968], ["C", 0.5, 0.6667, 0.4968], ["C", 0.5, 0.1667, 0.4968], ["C", 0.6667, 0.5, 0.4968], ["C", 0.8333, 0.8333, 0.4968], ["C", 0.6667, 1.0, 0.4968], ["C", 0.8333, 0.3333, 0.4968], ["C", 0.0, 0.6667, 0.4968], ["C", 0.0, 0.1667, 0.4968], ["Si", 0.1667, 0.5, 0.458], ["Si", 0.3333, 0.8333, 0.458], ["Si", 0.1667, 1.0, 0.458], ["Si", 0.3333, 0.3333, 0.458], ["Si", 0.5, 0.6667, 0.458], ["Si", 0.5, 0.1667, 0.458], ["Si", 0.6667, 0.5, 0.458], ["Si", 0.8333, 0.8333, 0.458], ["Si", 0.6667, 1.0, 0.458], ["Si", 0.8333, 0.3333, 0.458], ["Si", 0.0, 0.6667, 0.458], ["Si", 0.0, 0.1667, 0.458], ["C", 0.1667, 0.6667, 0.4451], ["C", 0.3333, 0.0, 0.4451], ["C", 0.1667, 0.1667, 0.4451], ["C", 0.3333, 0.5, 0.4451], ["C", 0.5, 0.8333, 0.4451], ["C", 0.5, 0.3333, 0.4451], ["C", 0.6667, 0.6667, 0.4451], ["C", 0.8333, 0.0, 0.4451], ["C", 0.6667, 0.1667, 0.4451], ["C", 0.8333, 0.5, 0.4451], ["C", 0.0, 0.8333, 0.4451], ["C", 0.0, 0.3333, 0.4451], ["Si", 0.1667, 0.6667, 0.4065], ["Si", 0.3333, 0.0, 0.4065], ["Si", 0.1667, 0.1667, 0.4065], ["Si", 0.3333, 0.5, 0.4065], ["Si", 0.5, 0.8333, 0.4065], ["Si", 0.5, 0.3333, 0.4065], ["Si", 0.6667, 0.6667, 0.4065], ["Si", 0.8333, 0.0, 0.4065], ["Si", 0.6667, 0.1667, 0.4065], ["Si", 0.8333, 0.5, 0.4065], ["Si", 0.0, 0.8333, 0.4065], ["Si", 0.0, 0.3333, 0.4065], ["C", 1.0, 0.5, 0.3937], ["C", 0.1667, 0.8333, 0.3937], ["C", 0.0, 0.0, 0.3937], ["C", 0.1667, 0.3333, 0.3937], ["C", 0.3333, 0.6667, 0.3937], ["C", 0.3333, 0.1667, 0.3937], ["C", 0.5, 0.5, 0.3937], ["C", 0.6667, 0.8333, 0.3937], ["C", 0.5, 1.0, 0.3937], ["C", 0.6667, 0.3333, 0.3937], ["C", 0.8333, 0.6667, 0.3937], ["C", 0.8333, 0.1667, 0.3937], ["Si", 1.0, 0.5, 0.3549], ["Si", 0.1667, 0.8333, 0.3549], ["Si", 0.0, 0.0, 0.3549], ["Si", 0.1667, 0.3333, 0.3549], ["Si", 0.3333, 0.6667, 0.3549], ["Si", 0.3333, 0.1667, 0.3549], ["Si", 0.5, 0.5, 0.3549], ["Si", 0.6667, 0.8333, 0.3549], ["Si", 0.5, 1.0, 0.3549], ["Si", 0.6667, 0.3333, 0.3549], ["Si", 0.8333, 0.6667, 0.3549], ["Si", 0.8333, 0.1667, 0.3549], ["C", 0.1667, 0.6667, 0.342], ["C", 0.3333, 0.0, 0.342], ["C", 0.1667, 0.1667, 0.342], ["C", 0.3333, 0.5, 0.342], ["C", 0.5, 0.8333, 0.342], ["C", 0.5, 0.3333, 0.342], ["C", 0.6667, 0.6667, 0.342], ["C", 0.8333, 0.0, 0.342], ["C", 0.6667, 0.1667, 0.342], ["C", 0.8333, 0.5, 0.342], ["C", 0.0, 0.8333, 0.342], ["C", 0.0, 0.3333, 0.342], ["H", 0.1667, 0.6667, 0.3201], ["H", 0.3333, 0.0, 0.3201], ["H", 0.1667, 0.1667, 0.3201], ["H", 0.3333, 0.5, 0.3201], ["H", 0.5, 0.8333, 0.3201], ["H", 0.5, 0.3333, 0.3201], ["H", 0.6667, 0.6667, 0.3201], ["H", 0.8333, 0.0, 0.3201], ["H", 0.6667, 0.1667, 0.3201], ["H", 0.8333, 0.5, 0.3201], ["H", 0.0, 0.8333, 0.3201], ["H", 0.0, 0.3333, 0.3201], ["Si", 0.0019, 0.5042, 0.9997], ["Si", 0.1657, 0.833, 0.9999], ["Si", 0.001, 0.0047, 0.9996], ["Si", 0.1659, 0.337, 0.0008], ["Si", 0.3374, 0.6698, 0.9987], ["Si", 0.3345, 0.1658, 0.9997], ["Si", 0.4981, 0.4969, 0.0001], ["Si", 0.669, 0.8417, 0.9989], ["Si", 0.5005, 0.0032, 0.0008], ["Si", 0.6699, 0.3372, 0.9995], ["Si", 0.8329, 0.6706, 0.9985], ["Si", 0.8346, 0.1712, 0.001], ["C", 0.1693, 0.6682, 0.0125], ["C", 0.3323, 0.9999, 0.013], ["C", 0.1687, 0.1703, 0.0126], ["C", 0.3335, 0.5018, 0.0129], ["C", 0.5011, 0.836, 0.0126], ["C", 0.501, 0.3324, 0.013], ["C", 0.6657, 0.6698, 0.0115], ["C", 0.835, 0.0038, 0.0132], ["C", 0.6675, 0.1697, 0.0132], ["C", 0.8357, 0.505, 0.0124], ["C", 0.9995, 0.836, 0.0123], ["C", 0.0009, 0.3375, 0.0132], ["Si", 0.1673, 0.6668, 0.0512], ["Si", 0.3331, 0.9999, 0.0515], ["Si", 0.1672, 0.1674, 0.0514], ["Si", 0.3333, 0.5004, 0.0514], ["Si", 0.5001, 0.8334, 0.0512], ["Si", 0.5002, 0.333, 0.0514], ["Si", 0.6667, 0.6674, 0.0508], ["Si", 0.8334, 0.0002, 0.0515], ["Si", 0.6667, 0.1672, 0.0516], ["Si", 0.8338, 0.5011, 0.0511], ["Si", 0.9996, 0.8335, 0.0511], ["Si", 0.0002, 0.3343, 0.0517], ["C", 0.1667, 0.5, 0.0643], ["C", 0.3333, 0.8333, 0.0643], ["C", 0.1667, 1.0, 0.0643], ["C", 0.3333, 0.3333, 0.0643], ["C", 0.5, 0.6667, 0.0643], ["C", 0.5, 0.1667, 0.0643], ["C", 0.6667, 0.5, 0.0643], ["C", 0.8333, 0.8333, 0.0643], ["C", 0.6667, 1.0, 0.0643], ["C", 0.8333, 0.3333, 0.0643], ["C", 0.0, 0.6667, 0.0643], ["C", 0.0, 0.1667, 0.0643], ["Si", 0.1667, 0.5, 0.1031], ["Si", 0.3333, 0.8333, 0.1031], ["Si", 0.1667, 1.0, 0.1031], ["Si", 0.3333, 0.3333, 0.1031], ["Si", 0.5, 0.6667, 0.1031], ["Si", 0.5, 0.1667, 0.1031], ["Si", 0.6667, 0.5, 0.1031], ["Si", 0.8333, 0.8333, 0.1031], ["Si", 0.6667, 1.0, 0.1031], ["Si", 0.8333, 0.3333, 0.1031], ["Si", 0.0, 0.6667, 0.1031], ["Si", 0.0, 0.1667, 0.1031], ["C", 0.1667, 0.6667, 0.116], ["C", 0.3333, 0.0, 0.116], ["C", 0.1667, 0.1667, 0.116], ["C", 0.3333, 0.5, 0.116], ["C", 0.5, 0.8333, 0.116], ["C", 0.5, 0.3333, 0.116], ["C", 0.6667, 0.6667, 0.116], ["C", 0.8333, 0.0, 0.116], ["C", 0.6667, 0.1667, 0.116], ["C", 0.8333, 0.5, 0.116], ["C", 0.0, 0.8333, 0.116], ["C", 0.0, 0.3333, 0.116], ["Si", 0.1667, 0.6667, 0.1547], ["Si", 0.3333, 0.0, 0.1547], ["Si", 0.1667, 0.1667, 0.1547], ["Si", 0.3333, 0.5, 0.1547], ["Si", 0.5, 0.8333, 0.1547], ["Si", 0.5, 0.3333, 0.1547], ["Si", 0.6667, 0.6667, 0.1547], ["Si", 0.8333, 0.0, 0.1547], ["Si", 0.6667, 0.1667, 0.1547], ["Si", 0.8333, 0.5, 0.1547], ["Si", 0.0, 0.8333, 0.1547], ["Si", 0.0, 0.3333, 0.1547], ["C", 1.0, 0.5, 0.1674], ["C", 0.1667, 0.8333, 0.1674], ["C", 0.0, 0.0, 0.1674], ["C", 0.1667, 0.3333, 0.1674], ["C", 0.3333, 0.6667, 0.1674], ["C", 0.3333, 0.1667, 0.1674], ["C", 0.5, 0.5, 0.1674], ["C", 0.6667, 0.8333, 0.1674], ["C", 0.5, 1.0, 0.1674], ["C", 0.6667, 0.3333, 0.1674], ["C", 0.8333, 0.6667, 0.1674], ["C", 0.8333, 0.1667, 0.1674], ["Si", 1.0, 0.5, 0.2062], ["Si", 0.1667, 0.8333, 0.2062], ["Si", 0.0, 0.0, 0.2062], ["Si", 0.1667, 0.3333, 0.2062], ["Si", 0.3333, 0.6667, 0.2062], ["Si", 0.3333, 0.1667, 0.2062], ["Si", 0.5, 0.5, 0.2062], ["Si", 0.6667, 0.8333, 0.2062], ["Si", 0.5, 1.0, 0.2062], ["Si", 0.6667, 0.3333, 0.2062], ["Si", 0.8333, 0.6667, 0.2062], ["Si", 0.8333, 0.1667, 0.2062], ["C", 0.1667, 0.6667, 0.2191], ["C", 0.3333, 0.0, 0.2191], ["C", 0.1667, 0.1667, 0.2191], ["C", 0.3333, 0.5, 0.2191], ["C", 0.5, 0.8333, 0.2191], ["C", 0.5, 0.3333, 0.2191], ["C", 0.6667, 0.6667, 0.2191], ["C", 0.8333, 0.0, 0.2191], ["C", 0.6667, 0.1667, 0.2191], ["C", 0.8333, 0.5, 0.2191], ["C", 0.0, 0.8333, 0.2191], ["C", 0.0, 0.3333, 0.2191], ["H", 0.1667, 0.6667, 0.241], ["H", 0.3333, 0.0, 0.241], ["H", 0.1667, 0.1667, 0.241], ["H", 0.3333, 0.5, 0.241], ["H", 0.5, 0.8333, 0.241], ["H", 0.5, 0.3333, 0.241], ["H", 0.6667, 0.6667, 0.241], ["H", 0.8333, 0.0, 0.241], ["H", 0.6667, 0.1667, 0.241], ["H", 0.8333, 0.5, 0.241], ["H", 0.0, 0.8333, 0.241], ["H", 0.0, 0.3333, 0.241], ["O", 0.0889, 0.6224, 0.6911], ["O", 0.1576, 0.3389, 0.9662], ["O", 0.5878, 0.77, 0.8285], ["O", 0.4135, 0.4228, 0.814], ["O", 0.6114, 0.3177, 0.7427], ["O", 0.0147, 0.8345, 0.6418], ["O", 0.1324, 0.2199, 0.8595], ["Ba", 0.366, 0.8648, 0.7103], ["Zn", 0.3031, 0.5841, 0.8759], ["O", 0.006, 0.6455, 0.8097], ["Zn", 0.3126, 0.3151, 0.95], ["O", 0.8471, 0.8502, 0.8803], ["Ba", 0.267, 0.0734, 0.8656], ["O", 0.8912, 0.3817, 0.8679], ["O", 0.0214, 0.1185, 0.6953], ["O", 0.8232, 0.1758, 0.5939], ["Ba", 0.4546, 0.0712, 0.7808], ["Zn", 0.3167, 0.3379, 0.6185], ["Zn", 0.9361, 0.0534, 0.8707], ["Zn", 0.6725, 0.5297, 0.6223], ["Zn", 0.2869, 0.6216, 0.7662], ["Ba", 0.5412, 0.7838, 0.6358], ["Zn", 0.4952, 0.6293, 0.7271], ["Zn", 0.1507, 0.7243, 0.8373], ["O", 0.094, 0.5303, 0.7575], ["Zn", 0.649, 0.7187, 0.8619], ["Zn", 0.6715, 0.0292, 0.9478], ["Zn", 0.8555, 0.8479, 0.617], ["O", 0.6813, 0.7882, 0.7333], ["O", 0.2347, 0.867, 0.7566], ["O", 0.6673, 0.3404, 0.5952], ["Zn", 0.2231, 0.5799, 0.6691], ["O", 0.4616, 0.7703, 0.7807], ["O", 0.1574, 0.8397, 0.5944], ["Zn", 0.6538, 0.9193, 0.7576], ["Zn", 0.9859, 0.6547, 0.6204], ["Ba", 0.0176, 0.8645, 0.9295], ["Zn", 0.8255, 0.7712, 0.7559], ["Ba", 0.5833, 0.6601, 0.9317], ["O", 0.1156, 0.2724, 0.7959], ["O", 0.2984, 0.4819, 0.6451], ["O", 0.8435, 0.9867, 0.6435], ["Zn", 0.9558, 0.1465, 0.615], ["O", 0.3425, 0.892, 0.8314], ["O", 0.3437, 0.6669, 0.9653], ["Zn", 0.8947, 0.7027, 0.8732], ["Zn", 0.9845, 0.0915, 0.7805], ["O", 0.9776, 0.1621, 0.9082], ["Ba", 0.9191, 0.3496, 0.8137], ["O", 0.1632, 0.5032, 0.9063], ["O", 0.2358, 0.5651, 0.8385], ["O", 0.6937, 0.3816, 0.8043], ["O", 0.6306, 0.6134, 0.655], ["Zn", 0.7276, 0.4093, 0.8714], ["Zn", 0.1697, 0.502, 0.6155], ["Ba", 0.8691, 0.8324, 0.6868], ["O", 0.383, 0.5023, 0.7569], ["O", 0.7121, 0.645, 0.7861], ["O", 0.7196, 0.5774, 0.8514], ["O", 0.1745, 0.9537, 0.6988], ["Zn", 0.445, 0.4941, 0.6719], ["O", 0.3327, 0.1578, 0.966], ["O", 0.2575, 0.1701, 0.6437], ["Zn", 0.4438, 0.3011, 0.7276], ["Zn", 0.3323, 0.9607, 0.9472], ["O", 0.0056, 0.0118, 0.5941], ["Zn", 0.1709, 0.3146, 0.8966], ["O", 0.7827, 0.078, 0.8543], ["O", 0.6732, 0.8617, 0.9655], ["Zn", 0.9786, 0.5445, 0.7251], ["Zn", 0.9183, 0.4478, 0.6703], ["O", 0.5337, 0.2622, 0.8625], ["Zn", 0.3985, 0.7531, 0.8199], ["O", 0.8375, 0.1781, 0.9677], ["Zn", 0.2227, 0.368, 0.8311], ["Zn", 0.8124, 0.6054, 0.8149], ["Ba", 0.5048, 0.1722, 0.635], ["O", 0.4972, 0.489, 0.5975], ["O", 0.0851, 0.7348, 0.8739], ["O", 0.0032, 0.5039, 0.5937], ["O", 0.9525, 0.3133, 0.6452], ["O", 0.4859, 0.9889, 0.5965], ["O", 0.8321, 0.6717, 0.9648], ["Zn", 0.0161, 0.5438, 0.8919], ["Zn", 0.3074, 0.8291, 0.6157], ["O", 0.4844, 0.4766, 0.9672], ["Zn", 0.9389, 0.1622, 0.6667], ["O", 0.0033, 0.0157, 0.9663], ["O", 0.3684, 0.9114, 0.6547], ["O", 0.3613, 0.3299, 0.6969], ["O", 0.6815, 0.3464, 0.9664], ["Zn", 0.1588, 0.82, 0.6653], ["O", 0.1501, 0.3236, 0.5956], ["O", 0.4963, 0.7034, 0.8856], ["Zn", 0.8365, 0.2134, 0.8905], ["O", 0.8104, 0.4755, 0.6415], ["O", 0.3827, 0.6245, 0.6964], ["O", 0.8308, 0.5396, 0.9079], ["O", 0.6882, 0.8343, 0.5947], ["O", 0.9873, 0.9606, 0.7564], ["O", 0.6714, 0.1102, 0.9132], ["Zn", 0.2054, 0.1355, 0.6815], ["O", 0.0054, 0.5068, 0.9657], ["O", 0.155, 0.6523, 0.6384], ["O", 0.3019, 0.1801, 0.7553], ["O", 0.3335, 0.6728, 0.5952], ["O", 0.8785, 0.3488, 0.7075], ["O", 0.3193, 0.9986, 0.9103], ["O", 0.8907, 0.6276, 0.7479], ["Ba", 0.1369, 0.347, 0.7228], ["Zn", 0.5279, 0.6236, 0.7949], ["Zn", 0.7278, 0.9669, 0.8217], ["Zn", 0.8423, 0.5086, 0.9479], ["Ba", 0.5363, 0.2598, 0.9234], ["Zn", 0.1607, 0.0077, 0.6175], ["O", 0.5902, 0.0364, 0.7386], ["Zn", 0.7121, 0.4734, 0.7671], ["Zn", 0.7101, 0.2237, 0.726], ["Zn", 0.1606, 0.9851, 0.739], ["Zn", 0.1758, 0.5272, 0.9465], ["Zn", 0.0708, 0.7037, 0.7719], ["Zn", 0.9849, 0.1658, 0.9475], ["O", 0.5028, 0.0112, 0.9672], ["O", 0.8334, 0.6698, 0.5959], ["O", 0.3298, 0.168, 0.5945], ["Ba", 0.5101, 0.9486, 0.8768], ["Zn", 0.5485, 0.3741, 0.8299], ["O", 0.7847, 0.0476, 0.787], ["Zn", 0.3046, 0.3216, 0.7794], ["O", 0.1639, 0.8309, 0.9666], ["O", 0.3451, 0.3425, 0.9119], ["Zn", 0.8379, 0.346, 0.6144]]}, "structure_after_r2scan": {"lattice_angstrom": [[9.228, 5.328, 0.0], [-9.228, 5.328, 0.0], [0.0, 0.0, 48.837]], "sites_fractional": [["Si", 0.0006, 0.5, 0.56], ["Si", 0.1663, 0.8338, 0.5608], ["Si", 0.0006, 0.0022, 0.5605], ["Si", 0.1636, 0.3303, 0.5606], ["Si", 0.336, 0.6675, 0.5608], ["Si", 0.3337, 0.1655, 0.5611], ["Si", 0.4984, 0.4968, 0.5629], ["Si", 0.6686, 0.8321, 0.5615], ["Si", 0.4978, 0.9973, 0.5624], ["Si", 0.6638, 0.333, 0.5615], ["Si", 0.8316, 0.6648, 0.5618], ["Si", 0.8289, 0.1657, 0.5605], ["C", 0.1678, 0.6674, 0.5483], ["C", 0.3328, 0.9989, 0.5483], ["C", 0.167, 0.1663, 0.5481], ["C", 0.3325, 0.4981, 0.5491], ["C", 0.502, 0.8335, 0.5486], ["C", 0.4989, 0.3329, 0.5485], ["C", 0.665, 0.6633, 0.549], ["C", 0.8335, 0.0007, 0.5483], ["C", 0.663, 0.1657, 0.5488], ["C", 0.8327, 0.4997, 0.5486], ["C", 0.998, 0.8328, 0.549], ["C", 0.9984, 0.3321, 0.548], ["Si", 0.1671, 0.667, 0.5096], ["Si", 0.3336, 0.9999, 0.5098], ["Si", 0.1667, 0.1666, 0.5095], ["Si", 0.3336, 0.4996, 0.51], ["Si", 0.5005, 0.8336, 0.5099], ["Si", 0.4999, 0.3334, 0.5099], ["Si", 0.666, 0.6654, 0.5101], ["Si", 0.8333, 0.0002, 0.5096], ["Si", 0.6654, 0.1662, 0.5099], ["Si", 0.8328, 0.5, 0.5097], ["Si", 0.9994, 0.8331, 0.5098], ["Si", 0.9997, 0.333, 0.5094], ["C", 0.1667, 0.5, 0.4968], ["C", 0.3333, 0.8333, 0.4968], ["C", 0.1667, 1.0, 0.4968], ["C", 0.3333, 0.3333, 0.4968], ["C", 0.5, 0.6667, 0.4968], ["C", 0.5, 0.1667, 0.4968], ["C", 0.6667, 0.5, 0.4968], ["C", 0.8333, 0.8333, 0.4968], ["C", 0.6667, 1.0, 0.4968], ["C", 0.8333, 0.3333, 0.4968], ["C", 0.0, 0.6667, 0.4968], ["C", 0.0, 0.1667, 0.4968], ["Si", 0.1667, 0.5, 0.458], ["Si", 0.3333, 0.8333, 0.458], ["Si", 0.1667, 1.0, 0.458], ["Si", 0.3333, 0.3333, 0.458], ["Si", 0.5, 0.6667, 0.458], ["Si", 0.5, 0.1667, 0.458], ["Si", 0.6667, 0.5, 0.458], ["Si", 0.8333, 0.8333, 0.458], ["Si", 0.6667, 1.0, 0.458], ["Si", 0.8333, 0.3333, 0.458], ["Si", 0.0, 0.6667, 0.458], ["Si", 0.0, 0.1667, 0.458], ["C", 0.1667, 0.6667, 0.4451], ["C", 0.3333, 0.0, 0.4451], ["C", 0.1667, 0.1667, 0.4451], ["C", 0.3333, 0.5, 0.4451], ["C", 0.5, 0.8333, 0.4451], ["C", 0.5, 0.3333, 0.4451], ["C", 0.6667, 0.6667, 0.4451], ["C", 0.8333, 0.0, 0.4451], ["C", 0.6667, 0.1667, 0.4451], ["C", 0.8333, 0.5, 0.4451], ["C", 0.0, 0.8333, 0.4451], ["C", 0.0, 0.3333, 0.4451], ["Si", 0.1667, 0.6667, 0.4065], ["Si", 0.3333, 0.0, 0.4065], ["Si", 0.1667, 0.1667, 0.4065], ["Si", 0.3333, 0.5, 0.4065], ["Si", 0.5, 0.8333, 0.4065], ["Si", 0.5, 0.3333, 0.4065], ["Si", 0.6667, 0.6667, 0.4065], ["Si", 0.8333, 0.0, 0.4065], ["Si", 0.6667, 0.1667, 0.4065], ["Si", 0.8333, 0.5, 0.4065], ["Si", 0.0, 0.8333, 0.4065], ["Si", 0.0, 0.3333, 0.4065], ["C", 1.0, 0.5, 0.3937], ["C", 0.1667, 0.8333, 0.3937], ["C", 0.0, 0.0, 0.3937], ["C", 0.1667, 0.3333, 0.3937], ["C", 0.3333, 0.6667, 0.3937], ["C", 0.3333, 0.1667, 0.3937], ["C", 0.5, 0.5, 0.3937], ["C", 0.6667, 0.8333, 0.3937], ["C", 0.5, 1.0, 0.3937], ["C", 0.6667, 0.3333, 0.3937], ["C", 0.8333, 0.6667, 0.3937], ["C", 0.8333, 0.1667, 0.3937], ["Si", 1.0, 0.5, 0.3549], ["Si", 0.1667, 0.8333, 0.3549], ["Si", 0.0, 0.0, 0.3549], ["Si", 0.1667, 0.3333, 0.3549], ["Si", 0.3333, 0.6667, 0.3549], ["Si", 0.3333, 0.1667, 0.3549], ["Si", 0.5, 0.5, 0.3549], ["Si", 0.6667, 0.8333, 0.3549], ["Si", 0.5, 1.0, 0.3549], ["Si", 0.6667, 0.3333, 0.3549], ["Si", 0.8333, 0.6667, 0.3549], ["Si", 0.8333, 0.1667, 0.3549], ["C", 0.1667, 0.6667, 0.342], ["C", 0.3333, 0.0, 0.342], ["C", 0.1667, 0.1667, 0.342], ["C", 0.3333, 0.5, 0.342], ["C", 0.5, 0.8333, 0.342], ["C", 0.5, 0.3333, 0.342], ["C", 0.6667, 0.6667, 0.342], ["C", 0.8333, 0.0, 0.342], ["C", 0.6667, 0.1667, 0.342], ["C", 0.8333, 0.5, 0.342], ["C", 0.0, 0.8333, 0.342], ["C", 0.0, 0.3333, 0.342], ["H", 0.1667, 0.6667, 0.3201], ["H", 0.3333, 0.0, 0.3201], ["H", 0.1667, 0.1667, 0.3201], ["H", 0.3333, 0.5, 0.3201], ["H", 0.5, 0.8333, 0.3201], ["H", 0.5, 0.3333, 0.3201], ["H", 0.6667, 0.6667, 0.3201], ["H", 0.8333, 0.0, 0.3201], ["H", 0.6667, 0.1667, 0.3201], ["H", 0.8333, 0.5, 0.3201], ["H", 0.0, 0.8333, 0.3201], ["H", 0.0, 0.3333, 0.3201], ["Si", 0.0019, 0.5028, 0.9998], ["Si", 0.1661, 0.8339, 0.0005], ["Si", 0.9998, 0.0025, 0.0004], ["Si", 0.1663, 0.3357, 0.001], ["Si", 0.335, 0.6725, 0.9989], ["Si", 0.3325, 0.1666, 0.9994], ["Si", 0.4996, 0.5005, 0.0001], ["Si", 0.6677, 0.8372, 0.9993], ["Si", 0.5004, 0.0039, 0.0005], ["Si", 0.6676, 0.3367, 0.9995], ["Si", 0.8351, 0.6696, 0.9985], ["Si", 0.8341, 0.1703, 0.0009], ["C", 0.1678, 0.6679, 0.0128], ["C", 0.3331, 0.0014, 0.0128], ["C", 0.1674, 0.1694, 0.0128], ["C", 0.3333, 0.5038, 0.0122], ["C", 0.5008, 0.8362, 0.0124], ["C", 0.4997, 0.3338, 0.0126], ["C", 0.6677, 0.6692, 0.0117], ["C", 0.8333, 0.0024, 0.0131], ["C", 0.6671, 0.1698, 0.0128], ["C", 0.8351, 0.5033, 0.0122], ["C", 0.9997, 0.8352, 0.0125], ["C", 0.0009, 0.3363, 0.013], ["Si", 0.1669, 0.6666, 0.0514], ["Si", 0.3333, 0.0004, 0.0515], ["Si", 0.1669, 0.1672, 0.0515], ["Si", 0.3331, 0.5009, 0.0513], ["Si", 0.4998, 0.8335, 0.0513], ["Si", 0.4999, 0.3331, 0.0513], ["Si", 0.6672, 0.6672, 0.051], ["Si", 0.833, 0.0, 0.0515], ["Si", 0.6665, 0.1671, 0.0515], ["Si", 0.8337, 0.5008, 0.0512], ["Si", 0.9995, 0.8332, 0.0513], ["Si", 0.0002, 0.3339, 0.0517], ["C", 0.1667, 0.5, 0.0643], ["C", 0.3333, 0.8333, 0.0643], ["C", 0.1667, 1.0, 0.0643], ["C", 0.3333, 0.3333, 0.0643], ["C", 0.5, 0.6667, 0.0643], ["C", 0.5, 0.1667, 0.0643], ["C", 0.6667, 0.5, 0.0643], ["C", 0.8333, 0.8333, 0.0643], ["C", 0.6667, 1.0, 0.0643], ["C", 0.8333, 0.3333, 0.0643], ["C", 0.0, 0.6667, 0.0643], ["C", 0.0, 0.1667, 0.0643], ["Si", 0.1667, 0.5, 0.1031], ["Si", 0.3333, 0.8333, 0.1031], ["Si", 0.1667, 1.0, 0.1031], ["Si", 0.3333, 0.3333, 0.1031], ["Si", 0.5, 0.6667, 0.1031], ["Si", 0.5, 0.1667, 0.1031], ["Si", 0.6667, 0.5, 0.1031], ["Si", 0.8333, 0.8333, 0.1031], ["Si", 0.6667, 1.0, 0.1031], ["Si", 0.8333, 0.3333, 0.1031], ["Si", 0.0, 0.6667, 0.1031], ["Si", 0.0, 0.1667, 0.1031], ["C", 0.1667, 0.6667, 0.116], ["C", 0.3333, 0.0, 0.116], ["C", 0.1667, 0.1667, 0.116], ["C", 0.3333, 0.5, 0.116], ["C", 0.5, 0.8333, 0.116], ["C", 0.5, 0.3333, 0.116], ["C", 0.6667, 0.6667, 0.116], ["C", 0.8333, 0.0, 0.116], ["C", 0.6667, 0.1667, 0.116], ["C", 0.8333, 0.5, 0.116], ["C", 0.0, 0.8333, 0.116], ["C", 0.0, 0.3333, 0.116], ["Si", 0.1667, 0.6667, 0.1547], ["Si", 0.3333, 0.0, 0.1547], ["Si", 0.1667, 0.1667, 0.1547], ["Si", 0.3333, 0.5, 0.1547], ["Si", 0.5, 0.8333, 0.1547], ["Si", 0.5, 0.3333, 0.1547], ["Si", 0.6667, 0.6667, 0.1547], ["Si", 0.8333, 0.0, 0.1547], ["Si", 0.6667, 0.1667, 0.1547], ["Si", 0.8333, 0.5, 0.1547], ["Si", 0.0, 0.8333, 0.1547], ["Si", 0.0, 0.3333, 0.1547], ["C", 1.0, 0.5, 0.1674], ["C", 0.1667, 0.8333, 0.1674], ["C", 0.0, 0.0, 0.1674], ["C", 0.1667, 0.3333, 0.1674], ["C", 0.3333, 0.6667, 0.1674], ["C", 0.3333, 0.1667, 0.1674], ["C", 0.5, 0.5, 0.1674], ["C", 0.6667, 0.8333, 0.1674], ["C", 0.5, 1.0, 0.1674], ["C", 0.6667, 0.3333, 0.1674], ["C", 0.8333, 0.6667, 0.1674], ["C", 0.8333, 0.1667, 0.1674], ["Si", 1.0, 0.5, 0.2062], ["Si", 0.1667, 0.8333, 0.2062], ["Si", 0.0, 0.0, 0.2062], ["Si", 0.1667, 0.3333, 0.2062], ["Si", 0.3333, 0.6667, 0.2062], ["Si", 0.3333, 0.1667, 0.2062], ["Si", 0.5, 0.5, 0.2062], ["Si", 0.6667, 0.8333, 0.2062], ["Si", 0.5, 1.0, 0.2062], ["Si", 0.6667, 0.3333, 0.2062], ["Si", 0.8333, 0.6667, 0.2062], ["Si", 0.8333, 0.1667, 0.2062], ["C", 0.1667, 0.6667, 0.2191], ["C", 0.3333, 0.0, 0.2191], ["C", 0.1667, 0.1667, 0.2191], ["C", 0.3333, 0.5, 0.2191], ["C", 0.5, 0.8333, 0.2191], ["C", 0.5, 0.3333, 0.2191], ["C", 0.6667, 0.6667, 0.2191], ["C", 0.8333, 0.0, 0.2191], ["C", 0.6667, 0.1667, 0.2191], ["C", 0.8333, 0.5, 0.2191], ["C", 0.0, 0.8333, 0.2191], ["C", 0.0, 0.3333, 0.2191], ["H", 0.1667, 0.6667, 0.241], ["H", 0.3333, 0.0, 0.241], ["H", 0.1667, 0.1667, 0.241], ["H", 0.3333, 0.5, 0.241], ["H", 0.5, 0.8333, 0.241], ["H", 0.5, 0.3333, 0.241], ["H", 0.6667, 0.6667, 0.241], ["H", 0.8333, 0.0, 0.241], ["H", 0.6667, 0.1667, 0.241], ["H", 0.8333, 0.5, 0.241], ["H", 0.0, 0.8333, 0.241], ["H", 0.0, 0.3333, 0.241], ["O", 0.0863, 0.5745, 0.6913], ["O", 0.1615, 0.3367, 0.9659], ["O", 0.5973, 0.7098, 0.8267], ["O", 0.4169, 0.3627, 0.815], ["O", 0.613, 0.2579, 0.7432], ["O", 0.025, 0.8198, 0.6424], ["O", 0.1399, 0.1627, 0.8605], ["Ba", 0.3631, 0.8119, 0.7093], ["Zn", 0.318, 0.5379, 0.8809], ["O", 0.01, 0.5846, 0.81], ["Zn", 0.3294, 0.3311, 0.9499], ["O", 0.8494, 0.8116, 0.8809], ["Ba", 0.2608, 0.9924, 0.8639], ["O", 0.8928, 0.3409, 0.8696], ["O", 0.0225, 0.0731, 0.6959], ["O", 0.8253, 0.1704, 0.5942], ["Ba", 0.4589, 0.0103, 0.7803], ["Zn", 0.317, 0.3212, 0.6172], ["Zn", 0.9369, 0.013, 0.8699], ["Zn", 0.6698, 0.5067, 0.6201], ["Zn", 0.2955, 0.5779, 0.7661], ["Ba", 0.5341, 0.7448, 0.6354], ["Zn", 0.4963, 0.5737, 0.7274], ["Zn", 0.1563, 0.6586, 0.8376], ["O", 0.1042, 0.4812, 0.7566], ["Zn", 0.6523, 0.6649, 0.8614], ["Zn", 0.6721, 0.0114, 0.9495], ["Zn", 0.8497, 0.8414, 0.6152], ["O", 0.685, 0.7281, 0.7338], ["O", 0.2356, 0.8121, 0.7566], ["O", 0.6656, 0.3395, 0.5953], ["Zn", 0.2054, 0.5291, 0.6682], ["O", 0.4655, 0.7266, 0.7813], ["O", 0.1621, 0.8335, 0.5947], ["Zn", 0.6578, 0.864, 0.7564], ["Zn", 0.9896, 0.6437, 0.6207], ["Ba", 0.0452, 0.8796, 0.9311], ["Zn", 0.8293, 0.7113, 0.7564], ["Ba", 0.6319, 0.6573, 0.9307], ["O", 0.1192, 0.2199, 0.797], ["O", 0.3008, 0.4595, 0.6449], ["O", 0.8249, 0.9423, 0.6463], ["Zn", 0.9664, 0.1527, 0.6152], ["O", 0.3478, 0.834, 0.8321], ["O", 0.3336, 0.6818, 0.9645], ["Zn", 0.8947, 0.6611, 0.8766], ["Zn", 0.9894, 0.04, 0.781], ["O", 0.9872, 0.1282, 0.9094], ["Ba", 0.9156, 0.2849, 0.8169], ["O", 0.1653, 0.4738, 0.9079], ["O", 0.2489, 0.5127, 0.8418], ["O", 0.6942, 0.3201, 0.8053], ["O", 0.6226, 0.5688, 0.6549], ["Zn", 0.7228, 0.3615, 0.8753], ["Zn", 0.1784, 0.5, 0.6134], ["Ba", 0.8619, 0.783, 0.6846], ["O", 0.3956, 0.4573, 0.7599], ["O", 0.7174, 0.5844, 0.7868], ["O", 0.7254, 0.5278, 0.8523], ["O", 0.1857, 0.9184, 0.6993], ["Zn", 0.4374, 0.4517, 0.6723], ["O", 0.3273, 0.1639, 0.9658], ["O", 0.259, 0.1509, 0.6443], ["Zn", 0.4481, 0.2476, 0.7279], ["Zn", 0.3321, 0.8644, 0.9466], ["O", 0.0056, 0.0105, 0.5951], ["Zn", 0.1808, 0.2615, 0.8966], ["O", 0.7934, 0.0354, 0.8499], ["O", 0.6685, 0.8449, 0.9656], ["Zn", 0.9839, 0.4931, 0.7251], ["Zn", 0.913, 0.4057, 0.6704], ["O", 0.5339, 0.2061, 0.8645], ["Zn", 0.4092, 0.6975, 0.8216], ["O", 0.8371, 0.1744, 0.9671], ["Zn", 0.2301, 0.3155, 0.8325], ["Zn", 0.8163, 0.5446, 0.8162], ["Ba", 0.5083, 0.1579, 0.6349], ["O", 0.4952, 0.487, 0.5969], ["O", 0.0851, 0.6931, 0.8717], ["O", 0.0037, 0.499, 0.5939], ["O", 0.9576, 0.2748, 0.6466], ["O", 0.4874, 0.9884, 0.5958], ["O", 0.84, 0.6693, 0.9645], ["Zn", 0.0231, 0.5115, 0.892], ["Zn", 0.3172, 0.823, 0.6148], ["O", 0.4905, 0.4944, 0.9669], ["Zn", 0.9343, 0.1167, 0.6678], ["O", 0.9992, 0.0071, 0.967], ["O", 0.3839, 0.8961, 0.6544], ["O", 0.3693, 0.2884, 0.6981], ["O", 0.6737, 0.3431, 0.9661], ["Zn", 0.1755, 0.8083, 0.6633], ["O", 0.1545, 0.3228, 0.595], ["O", 0.5129, 0.6727, 0.885], ["Zn", 0.8573, 0.1926, 0.895], ["O", 0.8181, 0.4513, 0.6421], ["O", 0.3699, 0.5659, 0.6995], ["O", 0.8331, 0.5065, 0.9075], ["O", 0.684, 0.8321, 0.5944], ["O", 0.992, 0.9009, 0.7592], ["O", 0.6817, 0.0843, 0.9136], ["Zn", 0.2074, 0.0953, 0.6815], ["O", 0.0058, 0.5017, 0.9657], ["O", 0.1625, 0.638, 0.6388], ["O", 0.3047, 0.1291, 0.7557], ["O", 0.3385, 0.6692, 0.5945], ["O", 0.8787, 0.2986, 0.7069], ["O", 0.3216, 0.9341, 0.9108], ["O", 0.8921, 0.567, 0.7488], ["Ba", 0.1425, 0.2979, 0.7236], ["Zn", 0.532, 0.5639, 0.794], ["Zn", 0.7324, 0.9069, 0.8196], ["Zn", 0.8403, 0.4976, 0.9484], ["Ba", 0.5133, 0.202, 0.927], ["Zn", 0.1606, 0.9952, 0.6171], ["O", 0.5929, 0.9795, 0.7372], ["Zn", 0.716, 0.4119, 0.7682], ["Zn", 0.7145, 0.1684, 0.7255], ["Zn", 0.1633, 0.9333, 0.7395], ["Zn", 0.1745, 0.514, 0.9473], ["Zn", 0.0736, 0.6472, 0.7725], ["Zn", 0.9892, 0.1615, 0.9492], ["O", 0.5025, 0.0084, 0.9665], ["O", 0.8339, 0.6646, 0.5965], ["O", 0.3302, 0.1639, 0.5945], ["Ba", 0.5351, 0.9214, 0.8764], ["Zn", 0.5521, 0.3158, 0.8316], ["O", 0.7876, 0.9955, 0.7852], ["Zn", 0.3091, 0.2677, 0.7805], ["O", 0.1659, 0.8297, 0.9673], ["O", 0.3643, 0.3448, 0.9112], ["Zn", 0.8375, 0.3359, 0.6131]]}, "definitions": "The barrier for holes is the channel's valence edge less the insulator's, and that for electrons is the insulator's conduction edge less the channel's. By our own rule, the glass's valence edge passes over one filled level for every 20 anions, which in oxides usually puts it 0.2 to 0.7 eV under the highest, and with nitrogen can put it further. Its conduction edge passes over up to as many empty levels that are spread over fewer than ten atoms.", "run_times": ["r²SCAN and HSE06 on the channel's crystal (8 atoms): 8 s on 16 vCPUs (Intel Xeon).", "melt, quench and vibrations of the glass with PET-MAD, 6 runs (130 atoms): 1,523 to 2,144 s each on 4 vCPUs (AMD EPYC, Intel Xeon).", "r²SCAN relaxation of the glass in the DFT code, 6 runs (130 atoms): 283 to 1,526 s each on 16 vCPUs (Intel Xeon).", "levels of the glass in the DFT code, once with HSE06 and twice with dielectric-dependent PBE0, 6 runs (130 atoms): 725 to 3,055 s each on 16 vCPUs (Intel Xeon).", "melt and quench of the insulator on the channel with PET-MAD, 10 runs (300 atoms): 898 to 1,646 s each on 16 vCPUs (AMD EPYC, Intel Xeon).", "r²SCAN relaxation of the stack in the DFT code, 10 runs (396 atoms): 366 to 791 s each on 16 vCPUs (AMD EPYC, Intel Xeon)."]}